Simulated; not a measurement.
{"formula": "VAl12", "space_group": "Im-3", "property": "relaxed structure and formation energy", "method": {"name": "r²SCAN", "program": "dft", "known_error": "On magnetic metals in our tests, it missed measured formation enthalpies by 0.08 eV per atom and volumes by 2% on average. Its competing phases and elements may have used one too. Put on one zero, their energies agreed within 0.13 meV per atom in nine of ten, but about one magnetic run in fifty ended in another state."}, "notes": ["A learned potential took the relaxation's first steps, and DFT finished it. No distortion of lower symmetry was looked for, except any that an order of spins or orbitals brings, so the crystal may be unstable against one.", "The hull is built from a list of measured and predicted phases of these elements, in the same method. Most of those were relaxed by a learned potential and then loosely by DFT, which in a few left the potential's cell as it was.", "In our tests the cohesive energies of 22 transition metals missed by 0.4 eV per atom on average, and a compound carries its elements' errors in proportion.", "The states at the Fermi level are averaged over about 0.1 eV.", "The formation energy is relative to bcc V and fcc Al.", "Our list of phases has no other structure of this formula, so none was compared.", "r²SCAN can give a metal moments that are too large, or that the real one lacks, and can choose the wrong order."], "structure": {"cell": {"a": 7.524}, "sites": [["V", "2a", 0, 0, 0], ["Al", "24g", 0, 0.1863, 0.3066]], "relaxed_in": "r²SCAN", "before_relaxation": {"source": "a calculated one, made by putting other elements into a structure from the Materials Project or the Crystallography Open Database and relaxing it with the learned potential PET-OMat", "space_group": "Im-3", "cell": {"a": 7.575}, "sites": [["V", "2a", 0, 0, 0], ["Al", "24g", 0, 0.1864, 0.3036]]}}, "values": {"formation_energy_eV_per_atom": -0.068, "energy_above_hull_meV_per_atom": 35, "cohesive_energy_eV_per_atom": 3.74, "band_gap_eV": 0.0, "states_at_fermi_level_per_eV_per_atom": 0.43, "unenhanced_sommerfeld_coefficient_mJ_per_K2_per_mol_of_atoms": 1.02, "density_g_per_cm3": 2.92, "volume_Å3_per_atom": 16.38, "magnetic_order": "ferromagnetic", "kind_of_order_is_decided_in_this_method": true, "net_moment_μB_per_formula_unit": 1.58, "dimensions_of_bonding": 3, "is_polar": false, "nearest_neighbours_Å": {"V–Al": 2.7}, "neighbours": {"V": "12 Al at 2.70 Å [icosahedron]", "Al": "1 V at 2.70 Å and 10 Al at 2.77 to 2.91 Å"}, "lowest_mixture_of_other_formulas": [{"formula": "Al", "share_of_atoms": 0.692}, {"formula": "VAl3", "space_group": "I4/mmm", "share_of_atoms": 0.308, "formation_energy_eV_per_atom": -0.336, "structure_is_from": "the Materials Project"}], "energy_above_that_mixture_meV_per_atom": 35}, "notes_on_the_results": {"notes": ["The relaxed crystal is itself among the listed phases, one built by analogy with a form of MnAl₁₂."]}, "run_times": {"relaxation_and_ground_state": ["The learned potential PET-OMat, first guess at the structure, which DFT may not use (13 atoms): 5 s on 4 vCPUs (Intel Xeon).", "r²SCAN single point, 5 runs (13 atoms): from 5 s (6×6×6 k-mesh, light settings) to 8 s (8×8×8 k-mesh) on 4 vCPUs (AMD EPYC), summing to 35 s.", "r²SCAN single point, 6 runs (spin-polarised): from 5 s (26 atoms, 108 k-points, light settings) to 62 s (52 atoms, 120 k-points) on 16 vCPUs (AMD EPYC), summing to 2.0 min.", "r²SCAN relaxation, 5 runs: from 5 s (13 atoms, 6×6×6 k-mesh, 5 steps) to 52 s (52 atoms, 120 k-points, spin-polarised, 4 steps) on 16 vCPUs (AMD EPYC), summing to 2.2 min.", "r²SCAN relaxation, 2 runs (52 atoms, spin-polarised): 6.3 min (48 k-points, 4 steps) and 10 min (120 k-points, 3 steps) on 32 vCPUs (AMD EPYC).", "r²SCAN single point, 2 runs (52 atoms, 120 k-points, spin-polarised): 3.2 to 5.9 min each on 32 vCPUs (AMD EPYC).", "r²SCAN single point with band energies (13 atoms, 8×8×8 k-mesh, bands at 64 k-points, spin-polarised): 6 s on 16 vCPUs (AMD EPYC).", "Together these used 15 vCPU-hours."]}}